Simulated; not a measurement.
{"formula": "SrSeO3", "space_group": "P2_1/c", "property": "effective masses", "method": {"name": "r²SCAN+rVV10 without spin–orbit coupling or phonons, as the bare bands' conductivity masses, averaged over each edge's carriers at 300 K", "program": "The DFT code and BoltzTraP2 26.3.1", "known_error": "We have no test on bands as narrow as its holes', whose masses depend strongly on the functional, and whose real carriers often hop as small polarons, while in our tests the electrons' masses of 12 semiconductors were 8% off HSE06's."}, "notes": ["A carrier's mass is the harmonic mean over directions.", "The distance to the next band is the least at one k-point, among the states within 0.1 eV of the edge.", "Coordinates of k are in the reciprocal axes of the conventional cell.", "The remaining notes are on the crystal's structure and ground state.", "The gap in r²SCAN+rVV10 is typically 20 to 30% too narrow, by our tests."], "caution": "The crystal's structure or ground state is in some doubt; see the notes after the results.", "structure": {"cell": {"a": 5.706, "b": 6.486, "c": 8.132, "beta": 95.38}, "sites": [["Sr", "4e", 0.1454, 0.215, 0.1746], ["Se", "4e", 0.3424, 0.6927, 0.0823], ["O", "4e", 0.0966, 0.6584, 0.5973], ["O", "4e", 0.3539, -0.0628, 0.7657], ["O", "4e", 0.2296, 0.5087, 0.9479]], "relaxed_in": "r²SCAN+rVV10", "starting_structure": "a calculated one from the Alexandria database"}, "values": {"electron_mass_mₑ": 2.8, "electron_masses_by_direction_mₑ": {"along c": 1.6, "along b": 2.6, "normal to the bc plane": 15}, "electron_density_of_states_mass_mₑ": 4.8, "effective_density_of_conduction_states_at_300_K_per_cm3": 2.6e+20, "conduction_bottom_at": "Γ", "distance_to_the_next_conduction_band_eV": 0.0, "hole_mass_mₑ": 5.0, "hole_masses_by_direction_mₑ": {"at 16° from the normal to the bc plane": 2.2, "along b": 13, "at 16° from c": 16}, "hole_density_of_states_mass_mₑ": 8.6, "effective_density_of_valence_states_at_300_K_per_cm3": 6.3e+20, "valence_top_at": "zone-boundary point k = (0.5, 0, 0)", "distance_to_the_next_valence_band_eV": 0.0}, "ground_state": {"method": "r²SCAN+rVV10", "program": "dft", "energy_above_hull_meV_per_atom": 71, "magnetic_order": "none"}, "notes_on_the_results": {"notes": ["The remaining notes are on the crystal's structure and ground state.", "The crystal's relaxation moved far from the starting structure.", "The crystal's strongest bonds, judged by their lengths, formed layers before its relaxation, and now form a three-dimensional network.", "The crystal lies 71 meV per atom above another structure of this formula, a measured one (COD 2213989) in space group P2_1/m."]}, "run_times": {"this_property": ["r²SCAN+rVV10 single point with band energies, 6 runs (20 atoms, 36 k-points): from 10 s (bands at 22 k-points) to 37 s (bands at 292 k-points) on 16 vCPUs, summing to 1.9 min.", "BoltzTraP2, band interpolation and Boltzmann transport (20 atoms, 7 bands, 598 irreducible k-points): 21 s on 4 vCPUs (AMD EPYC).", "Together these used 32 vCPU-minutes."]}}